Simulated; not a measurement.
{"formula": "BiI3", "space_group": "R-3", "property": "the gap in a hybrid whose exact exchange follows the crystal's screening at every distance", "method": {"name": "a range-separated dielectric-dependent hybrid, starting from the crystal as relaxed in r²SCAN+rVV10", "program": "dft", "run_in": "DD-RSH-CAM with spin–orbit coupling", "in_general": "DD-RSH-CAM (Chen et al., 2018, Phys. Rev. Materials 2, 073803) has full exact exchange at short range, and at long range a share 1/ε∞, by r²SCAN. Elements beyond Ni bring spin–orbit coupling, except beside some lanthanides. Zero-point motion is omitted. On 37 semiconductors without O or Cu, at measured cells, its mean error was 0.16 eV, and plain HSE06's 0.22. Many oxides' gaps are 0.5 to 1 eV too wide. The DFT code gives the permittivity, the screening and the levels. Our own scripts fit the range, and find the band edges, taking levels between the k-mesh's points from a like hybrid of shorter range."}, "values": {"band_gap_by_DD-RSH-CAM_in_eV": 2.29, "excess_of_the_least_direct_gap_over_the_band_gap_by_DD-RSH-CAM_in_eV": 0.07, "electronic_permittivity_by_r²SCAN": 6.07, "inverse_range_of_the_screening_in_Å⁻¹": 1.11}, "structure": {"cell": {"a": 7.55, "c": 20.871}, "sites": [["Bi", "6c", 0, 0, 0.1666], ["I", "18f", 0.0033, 0.3353, 0.9198]], "relaxed_in": "r²SCAN+rVV10", "starting_structure": "a measured one from the Crystallography Open Database"}, "notes_on_the_results": {"notes": ["The DFT code calculated the crystal as relaxed in r²SCAN+rVV10, with no atom moved, and made its orbitals self-consistent in the dielectric-dependent hybrid DD-RSH-CAM. Here its share of exact exchange falls from 100% at short range to 16.5% at long range, and the rest is PBE's. The share is half way down when two electrons are 0.43 Å apart.", "The share at long range is the inverse of the electronic permittivity, which by perturbation theory in r²SCAN is 6.07, the mean of the principal values 5.19, 6.51 and 6.51.", "The inverse range, μ = 1.11 Å⁻¹, is fitted to the screening, as calculated at 1428 wavevectors in the random-phase approximation on r²SCAN's bands.", "Band gap in DD-RSH-CAM, with spin–orbit coupling: 2.29 eV, indirect, from a point near k = (0.09, 0.11, 0.76) to a point near k = (0, 0, 0.5). At their nearest, the two edges' k-points lie 0.18 Å⁻¹ apart. The least direct gap is 2.36 eV, at a point near k = (0, 0, 1). Without the coupling the band gap is 3.51 eV, and direct. Here k is in the reciprocal axes of the conventional cell."]}, "run_times": {"this_calculation": ["r²SCAN DFPT permittivity and Born charges with their ground state (8 atoms, 4×4×4 k-mesh, 4×4×4 k-mesh for the density and further k-points of its own for the field's response): 15 s on 16 vCPUs (AMD EPYC).", "RPA@r²SCAN dielectric matrix at one q-point with its ground state (8 atoms, 1 k-point, 1,433 empty bands, 150 eV screening cutoff): 15 s on 16 vCPUs (AMD EPYC).", "DD-RSH-CAM single point (8 atoms, 3×3×3 k-mesh): 24 s on 16 vCPUs (AMD EPYC).", "DD-RSH-CAM's screened stand-in single point with band energies (8 atoms, 3×3×3 k-mesh, bands at 6 k-points): 92 s on 16 vCPUs (AMD EPYC).", "r²SCAN+SOC single point with band energies (8 atoms, 25 k-points, with a search for the band edges over many further k-points): 19 s on 16 vCPUs (AMD EPYC).", "DD-RSH-CAM+SOC single point (8 atoms, 3×3×3 k-mesh): 5.0 min on 16 vCPUs (Intel Xeon).", "DD-RSH-CAM's screened stand-in+SOC single point with band energies (8 atoms, 3×3×3 k-mesh, bands at 3 k-points): 3.3 min on 32 vCPUs (Intel Xeon).", "Together these used 3.8 vCPU-hours."]}}